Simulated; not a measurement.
{"material": "amorphous SiO₂/largely crystalline HfO₂ with an oxide layer of 50% Ba and 50% Li", "family": "dipole layers between amorphous silica and largely crystalline hafnia", "design": {"dopant": "Li", "codopant": "Ba", "share": 50}, "added_cations_1e14_per_cm2": {"Ba": 3.63, "Li": 3.63}, "method": "Learned potentials made this structure. NEP89 quenched the two films, and PET-MAD relaxed them, and then, with every mass set to 25 u, melted the middle of the stack at 5000 K, held it at 3200 K for 4.5 ps, cooled it to 1400 K in 9 ps and then to 100 K, and relaxed it. r²SCAN at 500 eV (PAW, Γ point, dipole correction) then relaxed it for up to 12 steps, towards 0.12 eV/Å. Atoms tagged 0 stayed where the potentials put them, and those tagged 2 moved as one body. The undoped stacks' and crystalline oxides' values were calculated beforehand in the DFT code, with the same PAW files. A threshold shift is the vacuum step of a blank, which is the same stack with a layer of HfO₂, less this stack's.", "check_against_measurements": "This method missed its check: for six elements, differences between mean shifts were 0.32 V off, where 0.25 was allowed and predicting no change gives 0.44. That supports a large change's direction, and not its size. The other quantities are unchecked. No measured shift was compared for Ba. No measured shift was compared for Li.", "limits": "There is no silicon channel, gate metal or fixed charge, and the layer was put at the interface by hand. The potentials have no explicit long-range electrostatics. PET-MAD's energies favour large dipoles more than r²SCAN's do, so it probably exaggerates differences between layers. The slab's free faces can set its gap. The melt's height is fixed by an assumed volume for each oxide, which the added thickness mostly repeats.", "note": "This is one small glass. Its step scatters from glass to glass by 0.6 to 1.2 V, depending on the layer, so only the mean of many is a prediction. A state's shares are as the DFT code divides it among the atoms, and another division would give other shares.", "zero_of_the_shifts": "The blank only adds HfO₂ to HfO₂, which should shift nothing, yet its vacuum step lies 0.26 ± 0.05 V from that of the stack with no layer, for an unknown cause. So the zero of these shifts is unsure by about that much, and those from the blank were mostly more negative than the measured ones.", "threshold_shift_of_all_cells_V": {"mean": -1.158, "standard_error": 0.077, "cells": 126, "mean_from_the_stack_with_no_layer": -0.893}, "r2SCAN": {"vacuum_step_hafnia_less_silica_eV": -0.528, "slab_gap_eV": 4.274, "highest_filled_state_shares": {"O": 0.95, "Si": 0.01, "Hf": 0.03, "Ba": 0.01, "Li": 0.0}, "lowest_empty_state_shares": {"O": 0.6, "Si": 0.27, "Hf": 0.06, "Ba": 0.05, "Li": 0.02}, "threshold_shift_V": -1.09, "largest_force_left_eV_per_angstrom": 0.379, "dopants": {"Ba": {"effective_coordination_number": 5.37, "oxygen_bond_angstrom": 2.672, "share_of_its_oxygens_on_Si": 0.68, "share_of_its_oxygens_on_Hf": 0.42}, "Li": {"effective_coordination_number": 3.19, "oxygen_bond_angstrom": 1.936, "share_of_its_oxygens_on_Si": 0.62, "share_of_its_oxygens_on_Hf": 0.54}}, "Si_O_Si_bridges": 42, "oxygens_on_one_Si": 13, "O_O_bonds": 0}, "structure_from_the_learned_potentials": {"cell_angstrom": [10.5, 10.5, 29.0], "elements": "O O O O O O Si Si O Si Si O Si Si O O O Si O O O O O Si O Si O O O O O O Si O O Si Si Si O Si O O O O Si O O O Si O O Si Si Si O Si O O O Si O Si O O O Si O O O Si O O O Hf O Hf O O Hf O O O O O Hf Hf O O O O O O Hf O Hf O O O O Hf O O O O O O Hf Hf Hf Hf O O Hf O O O Hf Hf O O O Hf O O O Hf Hf Hf O Hf O O O Hf Hf O O Hf O O O O O Hf O Ba Li Ba Ba O Li O Li O O Li O Ba", "tags": "01001011010111000000111110000110010111011001010100001110001000111111111121122112221212221211211211112221111212112222212221212222212112111211211111111111111111", "positions_angstrom": [[6.141, 8.973, 7.599], [1.724, 2.031, 10.062], [9.391, 1.949, 9.359], [10.166, 5.298, 6.553], [1.046, 8.05, 10.352], [6.963, 2.756, 8.711], [8.34, 3.184, 9.472], [10.068, 8.992, 14.637], [1.742, 6.793, 5.781], [4.7, 8.871, 10.772], [8.683, 5.002, 7.159], [8.802, 0.347, 11.451], [7.615, 3.665, 12.589], [3.876, 10.242, 12.562], [5.403, 3.307, 6.754], [3.148, 7.397, 7.958], [1.824, 9.548, 8.282], [3.17, 6.574, 6.553], [3.683, 3.306, 8.731], [4.172, 9.455, 9.348], [5.282, 10.227, 11.537], [8.389, 2.945, 13.781], [9.626, 6.909, 11.608], [2.842, 3.114, 10.122], [5.385, 7.549, 10.238], [0.199, 6.823, 6.303], [8.494, 9.266, 6.875], [4.538, 7.1, 5.824], [6.724, 8.22, 5.304], [4.063, 2.81, 11.232], [6.595, 4.488, 15.982], [7.877, 6.436, 6.938], [0.592, 8.653, 8.869], [2.21, 4.541, 10.726], [10.077, 9.801, 9.352], [9.008, 0.405, 9.886], [0.559, 7.617, 11.86], [7.223, 8.062, 14.058], [7.638, 0.006, 9.113], [8.072, 6.534, 11.708], [4.172, 0.024, 14.099], [3.407, 5.007, 6.804], [8.854, 4.558, 8.732], [1.616, 6.504, 12.43], [5.357, 8.448, 6.242], [7.982, 5.263, 12.734], [4.016, 9.436, 6.584], [5.995, 3.459, 12.95], [8.147, 7.855, 6.093], [7.968, 3.675, 6.473], [6.979, 1.038, 6.766], [7.304, 10.127, 7.586], [4.67, 3.992, 12.128], [5.832, 6.031, 10.016], [6.612, 9.531, 14.0], [4.506, 4.257, 7.72], [0.11, 7.644, 7.705], [5.345, 5.358, 8.634], [7.246, 7.712, 12.431], [3.329, 9.028, 8.032], [9.567, 7.525, 5.325], [6.842, 2.643, 7.101], [7.983, 3.335, 11.053], [6.225, 6.459, 17.528], [3.706, 8.584, 12.067], [5.8, 5.952, 16.033], [5.246, 5.194, 11.24], [2.562, 0.405, 12.019], [7.44, 6.151, 10.272], [1.968, 4.887, 12.301], [0.425, 8.664, 13.156], [3.459, 4.63, 13.037], [10.366, 3.516, 23.695], [3.634, 9.17, 18.278], [4.915, 4.496, 18.261], [10.364, 10.206, 22.169], [5.115, 9.088, 21.882], [6.94, 5.492, 19.888], [6.89, 9.341, 18.436], [5.114, 6.366, 21.683], [5.115, 3.836, 21.873], [6.862, 3.517, 23.692], [10.357, 2.802, 16.166], [8.614, 9.092, 21.876], [5.085, 1.421, 19.599], [6.864, 4.955, 22.163], [10.367, 6.322, 23.634], [10.362, 1.073, 23.646], [5.203, 0.252, 17.894], [1.614, 9.086, 21.877], [0.252, 7.41, 19.03], [4.03, 9.068, 16.363], [1.614, 7.614, 23.266], [1.746, 10.1, 18.036], [10.161, 3.661, 17.999], [8.615, 3.841, 21.88], [3.087, 7.248, 18.621], [0.04, 10.187, 19.985], [3.277, 2.145, 18.971], [10.37, 9.24, 18.224], [5.122, 1.115, 21.685], [8.614, 6.369, 21.68], [3.361, 8.762, 23.696], [6.789, 0.088, 20.023], [9.658, 0.061, 14.694], [8.479, 8.269, 18.917], [1.646, 5.991, 19.412], [1.614, 2.367, 23.271], [8.851, 6.431, 19.56], [5.114, 7.616, 23.269], [6.499, 2.736, 19.45], [8.304, 2.741, 17.643], [10.367, 4.953, 22.163], [3.365, 6.32, 23.638], [1.619, 6.364, 21.68], [10.363, 8.764, 23.693], [3.364, 10.201, 22.168], [5.577, 10.288, 15.646], [6.864, 6.323, 23.637], [6.865, 8.765, 23.695], [8.616, 1.121, 21.685], [8.761, 1.386, 16.113], [1.616, 3.834, 21.876], [6.88, 9.124, 16.496], [3.366, 3.514, 23.693], [3.365, 4.952, 22.163], [8.614, 7.619, 23.265], [5.116, 2.369, 23.267], [3.367, 1.072, 23.638], [4.95, 6.228, 19.327], [1.61, 1.114, 21.688], [3.349, 5.181, 20.119], [8.954, 0.038, 17.552], [6.865, 10.207, 22.17], [6.899, 4.212, 18.097], [1.302, 4.878, 17.762], [5.351, 8.286, 19.143], [8.615, 2.368, 23.272], [6.79, 1.421, 15.673], [8.783, 5.261, 17.918], [6.869, 1.074, 23.645], [4.23, 5.792, 15.764], [10.336, 5.048, 20.036], [1.69, 1.019, 19.592], [3.452, 10.309, 20.066], [9.64, 5.096, 14.862], [6.605, 3.035, 14.817], [0.337, 1.574, 12.544], [2.894, 7.638, 14.694], [0.845, 4.112, 13.112], [7.153, 10.285, 12.247], [0.37, 8.523, 15.959], [2.284, 0.35, 10.142], [0.288, 2.336, 19.226], [8.797, 7.943, 14.498], [8.119, 1.6, 19.885], [6.406, 6.901, 14.82], [3.233, 3.573, 16.697]]}, "structure_after_r2SCAN": {"cell_angstrom": [10.5, 10.5, 29.0], "elements": "O O O O O O Si Si O Si Si O Si Si O O O Si O O O O O Si O Si O O O O O O Si O O Si Si Si O Si O O O O Si O O O Si O O Si Si Si O Si O O O Si O Si O O O Si O O O Si O O O Hf O Hf O O Hf O O O O O Hf Hf O O O O O O Hf O Hf O O O O Hf O O O O O O Hf Hf Hf Hf O O Hf O O O Hf Hf O O O Hf O O O Hf Hf Hf O Hf O O O Hf Hf O O Hf O O O O O Hf O Ba Li Ba Ba O Li O Li O O Li O Ba", "tags": "01001011010111000000111110000110010111011001010100001110001000111111111121122112221212221211211211112221111212112222212221212222212112111211211111111111111111", "positions_angstrom": [[6.141, 8.973, 7.599], [1.849, 1.817, 10.028], [9.391, 1.949, 9.359], [10.166, 5.298, 6.553], [1.154, 8.017, 10.279], [6.963, 2.756, 8.711], [8.346, 3.176, 9.444], [10.38, 8.687, 14.486], [1.742, 6.793, 5.781], [4.823, 8.899, 10.743], [8.683, 5.002, 7.159], [8.866, 0.325, 11.444], [7.706, 3.579, 12.531], [4.122, 10.336, 12.557], [5.403, 3.307, 6.754], [3.148, 7.397, 7.958], [1.824, 9.548, 8.282], [3.17, 6.574, 6.553], [3.683, 3.306, 8.731], [4.172, 9.455, 9.348], [5.426, 10.293, 11.414], [8.517, 2.743, 13.6], [9.799, 6.69, 11.428], [2.906, 2.956, 10.101], [5.483, 7.567, 10.196], [0.199, 6.823, 6.303], [8.494, 9.266, 6.875], [4.538, 7.1, 5.824], [6.724, 8.22, 5.304], [4.183, 2.728, 11.171], [7.182, 4.17, 15.765], [7.877, 6.436, 6.938], [0.592, 8.653, 8.869], [2.209, 4.341, 10.681], [10.077, 9.801, 9.352], [9.019, 0.411, 9.882], [0.694, 7.438, 11.731], [7.464, 7.938, 14.165], [7.638, 0.006, 9.113], [8.221, 6.431, 11.674], [4.572, 0.375, 14.008], [3.407, 5.007, 6.804], [8.854, 4.558, 8.732], [1.797, 6.355, 12.253], [5.357, 8.448, 6.242], [8.146, 5.143, 12.676], [4.016, 9.436, 6.584], [6.083, 3.416, 12.919], [8.147, 7.855, 6.093], [7.968, 3.675, 6.473], [6.979, 1.038, 6.766], [7.304, 10.127, 7.586], [4.764, 3.914, 12.078], [5.876, 6.02, 10.019], [6.716, 9.346, 13.762], [4.506, 4.257, 7.72], [0.11, 7.644, 7.705], [5.345, 5.358, 8.634], [7.536, 7.655, 12.417], [3.329, 9.028, 8.032], [9.567, 7.525, 5.325], [6.842, 2.643, 7.101], [7.937, 3.299, 10.982], [6.703, 6.24, 17.226], [3.972, 8.629, 12.146], [6.255, 5.555, 15.805], [5.232, 5.205, 11.239], [2.72, 0.364, 12.1], [7.478, 6.076, 10.27], [2.022, 4.724, 12.234], [0.638, 8.476, 12.995], [3.512, 4.482, 12.982], [10.934, 2.916, 23.323], [4.112, 8.615, 17.896], [5.515, 4.078, 17.88], [10.932, 9.607, 21.798], [5.682, 8.489, 21.51], [7.499, 4.941, 19.533], [7.356, 8.644, 17.966], [5.682, 5.767, 21.311], [5.683, 3.237, 21.501], [7.43, 2.918, 23.32], [10.641, 2.386, 15.81], [9.182, 8.492, 21.505], [5.657, 0.749, 19.261], [7.432, 4.356, 21.791], [10.934, 5.723, 23.263], [10.93, 0.474, 23.274], [5.736, -0.403, 17.546], [2.181, 8.487, 21.506], [0.778, 6.906, 18.776], [4.405, 8.699, 15.932], [2.181, 7.015, 22.895], [2.25, 9.512, 17.717], [10.741, 3.195, 17.662], [9.183, 3.242, 21.509], [3.614, 6.699, 18.21], [0.556, 9.698, 19.636], [3.901, 1.515, 18.573], [10.827, 8.704, 17.899], [5.69, 0.516, 21.314], [9.182, 5.769, 21.308], [3.929, 8.163, 23.325], [7.353, -0.601, 19.594], [9.971, -0.25, 14.568], [8.989, 7.655, 18.463], [2.206, 5.475, 19.042], [2.182, 1.768, 22.899], [9.434, 5.888, 19.225], [5.681, 7.016, 22.898], [6.925, 2.167, 19.119], [8.926, 2.176, 17.678], [10.934, 4.354, 21.792], [3.933, 5.72, 23.267], [2.186, 5.764, 21.309], [10.93, 8.164, 23.322], [3.932, 9.601, 21.797], [5.857, 10.08, 15.405], [7.431, 5.724, 23.266], [7.432, 8.165, 23.323], [9.183, 0.522, 21.314], [9.121, 0.969, 16.012], [2.184, 3.235, 21.505], [7.303, 8.676, 15.914], [3.933, 2.914, 23.322], [3.933, 4.353, 21.792], [9.181, 7.019, 22.893], [5.684, 1.77, 22.896], [3.935, 0.472, 23.266], [5.484, 5.744, 19.024], [2.178, 0.515, 21.316], [3.889, 4.638, 19.742], [9.312, -0.52, 17.323], [7.432, 9.607, 21.798], [7.446, 3.653, 17.86], [1.848, 4.431, 17.354], [5.794, 7.784, 18.883], [9.182, 1.769, 22.9], [7.148, 1.156, 15.678], [9.3, 4.76, 17.567], [7.436, 0.474, 23.274], [4.704, 5.258, 15.551], [10.904, 4.464, 19.643], [2.277, 0.433, 19.232], [3.995, 9.706, 19.701], [9.721, 4.942, 14.822], [6.933, 2.67, 14.665], [0.42, 1.466, 12.59], [3.439, 7.066, 14.345], [0.915, 4.011, 13.097], [7.315, 10.03, 12.11], [0.719, 8.168, 15.768], [2.411, 0.167, 10.232], [1.061, 1.826, 18.695], [9.093, 7.682, 14.383], [8.734, 0.865, 19.399], [6.665, 6.548, 14.55], [3.765, 3.046, 16.384]]}, "run_times": ["melt and quench of 2 cells with the learned potential PET-MAD, 64 runs (158 atoms): 1,966 to 4,964 s each on 4 vCPUs (AMD EPYC, Intel Xeon).", "r²SCAN relaxation, 126 runs (158 atoms): 101 to 1,729 s each on 16 vCPUs (AMD EPYC, Intel Xeon).", "HSE06 single point, 4 runs (158 atoms): 410 to 620 s each on 16 vCPUs (AMD EPYC)."]}